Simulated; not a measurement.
{"formula": "LaCuMgSe3", "space_group": "P2_1/m", "property": "band gap under pressure", "method": {"name": "r²SCAN, from cells of slightly less and more volume with the shape and atoms relaxed, at 0 K", "program": "dft", "known_error": "In our tests of r²SCAN on nine mostly stiff crystals without moments, the gap's dE/d ln V was on average 1.0 eV from the measured one and its dE/dP 7 meV per GPa, though a soft crystal's error per GPa can be many times that."}, "notes": ["The remaining notes are on the crystal's structure and ground state.", "r²SCAN puts Cu's and Ag's filled d levels too high, so such a compound's gap is typically 0.6 to 1.1 eV too narrow, and can close."], "caution": "Some of these results are doubtful; see the notes after them.", "structure": {"cell": {"a": 8.068, "b": 4.011, "c": 8.76, "beta": 103.18}, "sites": [["La", "2e", 0.1872, 0.25, 0.2431], ["Cu", "2e", 0.0754, 0.25, 0.577], ["Mg", "2e", 0.6607, 0.25, 0.1537], ["Se", "2e", 0.1022, 0.25, 0.8629], ["Se", "2e", 0.5688, 0.25, 0.8414], ["Se", "2e", 0.7611, 0.25, 0.478]], "relaxed_in": "r²SCAN", "starting_structure": "a calculated one from the Alexandria database"}, "values": {"gap_slope_with_pressure_meV_per_GPa": -12.2, "gap_slope_with_log_volume_eV": 0.69, "least_direct_gap_slope_with_log_volume_eV": 0.35, "hydrostatic_bulk_modulus_GPa": 56.4}, "ground_state": {"method": "r²SCAN", "program": "dft", "energy_above_hull_meV_per_atom": 12, "band_gap_eV": 1.0, "magnetic_order": "none"}, "notes_on_the_results": {"notes": ["With 2% less and more volume (steps of 0.02 in ln V), and the shape and atoms relaxed, the pressure changes by +1.17 and −1.08 GPa, which is a bulk modulus of 56.4 GPa. Each 1% of volume changes a by 0.50%, b by 0.23% and c by 0.23%, and the angles too.", "The r²SCAN gap changes by −14 meV when squeezed and by +13 meV when stretched, so dE/d ln V is 0.69 eV and dE/dP is −12.2 meV per GPa.", "The least direct gap changes by −7 meV when squeezed and by +7 meV when stretched, so its dE/d ln V is 0.35 eV and its dE/dP is −6.1 meV per GPa.", "A slope of under 1 eV in the volume is within the method's error, so even its sign is unsure."]}, "run_times": {"this_property": ["r²SCAN relaxation in a fixed cell, 9 runs (12 atoms, 150 k-points): from 15 s (2 steps) to 25 s (5 steps) on 16 vCPUs (AMD EPYC), summing to 3.1 min.", "r²SCAN single point with band energies, 3 runs (12 atoms, 36 k-points, bands at 62 k-points): 9 to 12 s each on 16 vCPUs (AMD EPYC), summing to 32 s.", "Together these used 59 vCPU-minutes."]}}